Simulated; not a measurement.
{"formula": "LiAgTiF6", "space_group": "P-31c", "property": "orbital make-up of the electronic states", "method": {"name": "r²SCAN, with Löwdin's projections of the states", "program": "our DFT code", "known_error": "In our tests on 61 crystals, our DFT code and VASP agreed within 0.05 eV on a centre and 1 point on a share nine times in ten, but another choice of orbitals often changes a share by 10 to 60% of itself, and typically moves a centre by 0.1 eV, or by 0.3 for an early metal's d and 0.7 for a metal's p."}, "notes": ["Our DFT code projects the states on free atoms' orbitals, made orthogonal by Löwdin's method, and our own script averages over energy, so counts and shares are approximate.", "A shell's centre is the mean energy of the middle 80% of its filled states, over all its element's atoms, and its marks are the means around their 10% and 90% points. Its count includes its share of the bonds, so a formally empty shell has one too.", "What a shell has below the lowest energy that is counted, as in the 2s bands of N, O and F, is left out, so its count can be short.", "Energies are from the valence-band top, and states are counted down to −12 eV. A shell may have gaps between its marks, so its centre is a mean and needn't be a level. Weight in a distant band can pull a mark far out, and the centre too.", "The shares of the highest filled and the lowest empty state are means over any states that are degenerate with them. Those within 0.3 eV can differ, since a flatter band nearby can outweigh that state.", "The rest of the states lies in shells that aren't named, such as most elements' outer s, or in no orbital, as between the atoms. Most metals' empty p shells aren't projected on, so their neighbours' counts and shares take in part of that weight.", "The remaining notes are on the crystal's structure and ground state.", "r²SCAN puts Cu's and Ag's filled d levels too high, so such a compound's gap is typically 1 to 2 eV too narrow, and can close."], "values": {"filled_shells": {"Ag 4d": {"electrons_per_atom": 9.9, "centre_eV": -0.57, "lower_mark_eV": -1.7, "upper_mark_eV": -0.1}, "Ti 3d": {"electrons_per_atom": 1.7, "centre_eV": -5.45, "lower_mark_eV": -5.8, "upper_mark_eV": -3.6}, "F 2p": {"electrons_per_atom": 5.6, "centre_eV": -4.29, "lower_mark_eV": -5.7, "upper_mark_eV": -3.2}}, "shares_within_0.3_eV_of_the_valence_band_top_percent": {"Ag 4d": 86, "F 2p": 11, "Ti 3d": 2, "the rest": 1}, "shares_within_0.3_eV_of_the_conduction_band_bottom_percent": {"Ti 3d": 81, "F 2p": 15, "the rest": 4}, "shares_of_the_highest_filled_state_percent": {"Ag 4d": 83, "F 2p": 16, "the rest": 1}, "shares_of_the_lowest_empty_state_percent": {"Ti 3d": 81, "F 2p": 11, "the rest": 9}}, "structure": {"cell": {"a": 5.167, "c": 10.257}, "sites": [["Li", "2c", "1/3", "2/3", 0.25], ["Ag", "2b", 0, 0, 0], ["Ti", "2d", "2/3", "1/3", 0.25], ["F", "12i", 0.0197, 0.3825, 0.6469]], "relaxed_in": "r²SCAN", "starting_structure": "a calculated one from the Alexandria database"}, "ground_state": {"method": "r²SCAN", "program": "our DFT code", "energy_above_hull_meV_per_atom": 9, "magnetic_order": "none"}, "run_times": {"this_property": ["Our DFT code, r²SCAN single point with density of states (18 atoms, 108 k-points, 1,014-point k-mesh for the density of states): 20 s on 16 vCPUs (Intel Xeon)."]}}